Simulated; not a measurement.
{"formula": "SrYBS4", "space_group": "P2_1/m", "property": "vacancy", "of": {"defect": "S vacancy", "charge": 0}, "method": {"name": "r²SCAN supercell, relaxed in a fixed cell", "program": "dft", "known_error": "In 25 pure metals the vacancy's energy was 0.3 eV from the measured one on average and up to 1.1 eV off, and five vacancies other than O's in compounds with a gap were 0.2 to 1.1 eV too low; no alloy or metallic compound was checked, and of magnetic compounds only two oxides, whose O vacancies were 0.3 and 0.9 eV too high."}, "notes": ["Only the neutral defect was calculated, though in a crystal with a gap a charged one may cost less.", "An element's sites are numbered in the order in which the structure lists them.", "The remaining notes are on the crystal's structure and ground state.", "The gap in r²SCAN is typically 20 to 30% too narrow, by our tests."], "structure": {"cell": {"a": 6.156, "b": 6.296, "c": 7.953, "beta": 107.51}, "sites": [["Sr", "2e", 0.2202, 0.25, 0.429], ["Y", "2e", 0.2707, 0.25, 0.947], ["B", "2e", 0.717, 0.25, 0.8107], ["S", "2e", 0.8935, 0.25, 0.0597], ["S", "2e", 0.906, 0.25, 0.651], ["S", "4f", 0.4839, 0.509, 0.2355]], "relaxed_in": "r²SCAN", "starting_structure": "a calculated one from the Alexandria database"}, "values": {"formation_energy_with_its_atom_put_in_its_element_eV": null, "element_as": null, "change_of_net_moment_muB": null}, "ground_state": {"method": "r²SCAN", "program": "dft", "energy_above_hull_meV_per_atom": 35, "magnetic_order": "none"}, "notes_on_the_results": {"notes": ["Its energy isn't settled. The crystal itself has a lower form, into which the defect lets it relax. With the atom put back, the supercell of 84 atoms relaxes to 3 meV per atom under the crystal, or 0.23 eV in all. There S has moved furthest, by 0.29 Å, and to within 0.1 Å the space group is P2_1. In a supercell of 84 atoms that repeats every 12.6 Å, the calculation gave 3.61 eV for the vacancy on S3, against orthorhombic S₈ (space group Fddd). The vacancy is set against the supercell relaxed without it, which lies 0.23 eV under the undistorted crystal. A lone vacancy's energy in this crystal may be very different, so nothing here counts as a value. A learned potential (PET-OMat) gave DFT its first guess."]}, "run_times": {"this_property": ["The learned potential PET-OMat, relaxations of a supercell with a vacancy (83 atoms, 3 defect positions): 46 s on 16 vCPUs (AMD EPYC).", "r²SCAN relaxation in a fixed cell, 6 runs (4 k-points): from 18 s (83 atoms, 6 steps) to 50 s (83 atoms, 7 steps) on 16 vCPUs (AMD EPYC), summing to 3.5 min.", "r²SCAN single point, 15 runs: from 12 s (83 atoms, 4 k-points) to 52 s (84 atoms, 16 k-points) on 16 vCPUs, summing to 7.1 min.", "r²SCAN single point, 2 runs (14 atoms): 9 s (24 k-points) and 15 s (96 k-points) on 4 vCPUs (AMD EPYC).", "Together these used 3.0 vCPU-hours.", "Its runs, timed or not, include those on the perfect crystal, but not any shared ones behind its element's energy."]}}